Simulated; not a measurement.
{"formula": "TaCo4Zn", "space_group": "F-43m", "property": "magnetic moments under pressure", "method": {"name": "r²SCAN, from cells of slightly less and more volume with the shape and atoms relaxed, at 0 K", "program": "dft", "known_error": "In our tests of r²SCAN on three strongly magnetic metals, the net moment's fall with pressure was within 12% of the measured one in two of them, but three times too small in YFe₂, and in 29 crystals whose d ln m/d ln V was 1 or more, another meta-GGA found no magnetic order in half, and typically differed by a factor of two in the rest."}, "notes": ["The values leave out spin–orbit coupling.", "The remaining notes are on the crystal's structure and ground state.", "r²SCAN puts the magnetic metals Cr, Fe and Co too low in energy beside many of their compounds, so one that has been made can seem unstable, most of all where that element is among its competing phases.", "r²SCAN can give a metal moments that are too large, or that the real one lacks, and can choose the wrong order."], "structure": {"cell": {"a": 6.65}, "sites": [["Ta", "4a", 0, 0, 0], ["Co", "16e", 0.6254, 0.6254, 0.6254], ["Zn", "4c", 0.25, 0.25, 0.25]], "relaxed_in": "r²SCAN", "starting_structure": "a calculated one from the Alexandria database"}, "values": {"log_moment_slope_with_log_volume": 1.54, "hydrostatic_bulk_modulus_GPa": 196}, "ground_state": {"method": "r²SCAN", "program": "dft", "energy_above_hull_meV_per_atom": 105, "magnetic_order": "ferromagnetic"}, "notes_on_the_results": {"notes": ["With 2% less and more volume (steps of 0.02 in ln V), and the shape and atoms relaxed, in the same magnetic order, the pressure changes by +4.11 and −3.72 GPa, which is a bulk modulus of 196 GPa.", "The integral of the spin density's size, which is 1.22 μB per atom, changes by −3.08% when squeezed and by +3.09% when stretched, so d ln m/d ln V is 1.54. The net moment changes by −0.136 and +0.150 μB per formula unit."]}, "run_times": {"this_property": ["r²SCAN relaxation in a fixed cell, 3 runs (6 atoms, 11×11×11 k-mesh, spin-polarised, 3 steps): 6 to 29 s each on 16 vCPUs, summing to 47 s."]}}